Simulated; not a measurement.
{"formula": "BaCrF5", "space_group": "C2/c", "property": "effective masses", "method": {"name": "r²SCAN+U without spin–orbit coupling or phonons, as the bare bands' conductivity masses, averaged over each edge's carriers at 300 K", "program": "The DFT code and BoltzTraP2 26.3.1"}, "notes": ["A carrier's mass is the harmonic mean over directions.", "The distance to the next band is the least at one k-point, among the states within 0.1 eV of the edge.", "The moments are held in their order, which a real crystal may have lost at 300 K. Another order, even of nearly the same energy, can halve or double a heavy mass.", "Values are capped at 50 mₑ. A heavier mass is only rough, and the interpolation's noise can make it far too light.", "These masses can depend strongly on the U, and with the same U two codes differed by a quarter in one of our tests. Real carriers in such a crystal may hop as small polarons, which are left out.", "Coordinates of k are in the reciprocal axes of the conventional cell.", "The remaining notes are on the crystal's structure and ground state.", "In our tests on five chlorides and bromides, the gap in r²SCAN with a U was up to 1.5 eV too narrow. We have tested no fluoride, whose gap may be several eV too narrow.", "r²SCAN+U can choose the wrong magnetic order, or give one to a crystal that really has none."], "caution": "Some of these results are doubtful; see the notes after them.", "structure": {"cell": {"a": 9.517, "b": 7.082, "c": 7.863, "beta": 112.54}, "sites": [["Ba", "4e", 0, 0.4514, 0.25], ["Cr", "4a", 0, 0, 0], ["F", "4e", 0, 0.0547, 0.25], ["F", "8f", 0.0207, 0.2661, -0.0267], ["F", "8f", 0.2119, 0.0296, 0.6017]], "relaxed_in": "r²SCAN+U (U = 1 eV on Cr)", "starting_structure": "a calculated one from the Open Quantum Materials Database"}, "values": {"electron_mass_mₑ": 2.1, "electron_masses_by_direction_mₑ": {"along c": 0.72, "along b": 37, "normal to the bc plane": "over 50"}, "electron_density_of_states_mass_mₑ": 7.5, "effective_density_of_conduction_states_at_300_K_per_cm3": 5.2e+20, "conduction_bottom_at": "zone-boundary point k = (1, 0, 0)", "distance_to_the_next_conduction_band_of_its_spin_eV": 1.0, "hole_mass_mₑ": 31, "hole_masses_by_direction_mₑ": {"along a": 17, "along b": 28, "normal to the ab plane": "over 50"}, "hole_density_of_states_mass_mₑ": 20, "effective_density_of_valence_states_at_300_K_per_cm3": 2.2e+21, "valence_top_at": "zone-boundary point k = (1, 0, −0.5)", "distance_to_the_next_valence_band_of_its_spin_eV": 0.12}, "ground_state": {"method": "r²SCAN+U", "program": "dft", "energy_above_hull_meV_per_atom": 95, "magnetic_order": "antiferromagnetic"}, "notes_on_the_results": {"notes": ["Electrons, whose edge lies at the zone-boundary point k = (1, 0, 0): 0.72 mₑ along c, 37.2 along b and 240 normal to the bc plane, with a harmonic mean of 2.11. Their density-of-states mass, with all bands and valleys, is 7.52 mₑ. At the edge's own wavevector, the next band of its spin lies 1.13 eV higher. Among the states within 0.1 eV of the edge, that vertical distance falls to about 1.00 eV.", "The valence band comes within 0.02 eV of its top at the zone-boundary point k = (1, 0, 0) too.", "Holes, whose edge lies at the zone-boundary point k = (1, 0, −0.5): 16.6 mₑ along a, 28.3 along b and 22000 normal to the ab plane, with a harmonic mean of 31.4. Their band comes within 0.02 eV of that edge at the zone-boundary point k = (1, 0, 0), where the gap counts as direct. Their density-of-states mass, with all bands and valleys, is 19.8 mₑ. At the edge's own wavevector, the next band of its spin lies 0.21 eV lower. Among the states within 0.1 eV of the edge, that vertical distance falls to about 0.12 eV.", "The remaining notes are on the crystal's structure and ground state.", "The crystal's relaxation moved far from the starting structure.", "The crystal lies 95 meV per atom above another structure of this formula, one from the Materials Project in space group P2_12_12_1.", "In rougher runs, whose k-points may differ, another magnetic order lies only 2.9 meV per Cr above the one that is given, and has a gap in r²SCAN+U that is about 0.4 eV narrower."], "on_the_method": {"known_error": "We have no test on magnets or on bands as narrow as its holes', whose masses depend strongly on the functional and the U, and whose real carriers often hop as small polarons."}}, "run_times": {"this_property": ["r²SCAN+U single point with band energies, 5 runs (14 atoms, 192 k-points, spin-polarised): from 35 s (bands at 300 k-points) to 87 s (bands at 269 k-points) on 16 vCPUs, summing to 4.5 min.", "BoltzTraP2, band interpolation and Boltzmann transport (14 atoms, 6 bands, 656 irreducible k-points): 18 s on 4 vCPUs (AMD EPYC).", "Together these used 72 vCPU-minutes."]}}